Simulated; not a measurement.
{"formula": "MgVO3", "space_group": "Cmcm", "property": "Raman spectrum", "method": {"name": "harmonic modes at Γ, from force constants by displacements in r²SCAN+U, and Raman tensors by perturbation theory in PBEsol, with Placzek's formula for a powder's areas at 532 nm and 300 K, off resonance", "program": "The DFT code, with our own scripts for the modes, their symmetries and their areas", "known_error": "In our tests on 11 magnets with a gap, ten of them with a U, half of 62 measured Raman lines were met within 1.2%, and nine in ten within 3.8%."}, "notes": ["Those differ slightly, which adds to the error of any difference between the runs, and can by itself fail a check.", "Strongest means of largest area. Widths aren't calculated, and a narrow line may stand taller.", "At third order the DFT code takes a magnet only in a GGA without a U, whose gap is usually far too narrow, and the response may then be several times too large. So the lines' areas, the permittivity and any longitudinal frequency are unsettled, and nothing that rests on them counts as a value.", "Only a few kinds of bond are examined in naming a mode's motion, so it may also stretch others.", "The magnetic order has less symmetry than the atoms, and the modes are averaged over its domains, so any splitting that it causes is left out.", "Scattering by magnons is left out.", "The remaining notes are on the crystal's structure and ground state.", "r²SCAN+U can choose the wrong magnetic order, or give one to a crystal that really has none.", "A U can give moments to a compound with one d electron that really has none, as it does the metal SrVO₃, and VO₂, whose ions really pair."], "caution": "Some of these results are doubtful; see the notes after them.", "values": {"lines_allowed_by_symmetry": 15, "strongest_line_cm-1": null, "strongest_line_percent_of_area": null, "strongest_line_efficiency_1e-9_per_cm_per_sr": null, "total_efficiency_1e-9_per_cm_per_sr": null, "lines": [{"frequency_cm-1": 93, "symmetry": "B1g", "area_percent_of_strongest": null, "kinetic_energy_and_motion": "O 84%"}, {"frequency_cm-1": 194, "symmetry": "B3g", "area_percent_of_strongest": null, "kinetic_energy_and_motion": "O 93%"}, {"frequency_cm-1": 242, "symmetry": "Ag", "area_percent_of_strongest": null, "kinetic_energy_and_motion": "V 48%, Mg 33%, O 19%"}, {"frequency_cm-1": 273, "symmetry": "B2g", "area_percent_of_strongest": null, "kinetic_energy_and_motion": "O 100%"}, {"frequency_cm-1": 302, "symmetry": "B1g", "area_percent_of_strongest": null, "kinetic_energy_and_motion": "Mg 69%, O 30%"}, {"frequency_cm-1": 328, "symmetry": "B3g", "area_percent_of_strongest": null, "kinetic_energy_and_motion": "Mg 71%, V 23%"}, {"frequency_cm-1": 334, "symmetry": "B1g", "area_percent_of_strongest": null, "kinetic_energy_and_motion": "V 71%, O 24%"}, {"frequency_cm-1": 370, "symmetry": "B1g", "area_percent_of_strongest": null, "kinetic_energy_and_motion": "O 70%, Mg 19%"}, {"frequency_cm-1": 439, "symmetry": "Ag", "area_percent_of_strongest": null, "kinetic_energy_and_motion": "Mg 67%, V 26%"}, {"frequency_cm-1": 456, "symmetry": "B2g", "area_percent_of_strongest": null, "kinetic_energy_and_motion": "O 100%; stretches V–O"}, {"frequency_cm-1": 474, "symmetry": "B3g", "area_percent_of_strongest": null, "kinetic_energy_and_motion": "V 55%, Mg 29%, O 15%"}, {"frequency_cm-1": 609, "symmetry": "B1g", "area_percent_of_strongest": null, "kinetic_energy_and_motion": "O 92%; stretches V–O"}, {"frequency_cm-1": 643, "symmetry": "B3g", "area_percent_of_strongest": null, "kinetic_energy_and_motion": "O 85%; stretches V–O"}, {"frequency_cm-1": 679, "symmetry": "Ag", "area_percent_of_strongest": null, "kinetic_energy_and_motion": "O 95%; stretches V–O"}, {"frequency_cm-1": 993, "symmetry": "Ag", "area_percent_of_strongest": null, "kinetic_energy_and_motion": "O 79%, V 21%; stretches V–O"}], "optical_modes_by_where_symmetry_allows_them": {"Raman": "4Ag + 5B1g + 2B2g + 4B3g", "infrared": "4B1u + 4B2u + 3B3u", "neither Raman nor infrared": "Au"}, "mean_electronic_permittivity_in_PBEsol": null}, "structure": {"cell": {"a": 5.258, "b": 10.104, "c": 5.229}, "sites": [["Mg", "4c", 0, 0.0743, 0.25], ["V", "4c", 0, 0.4294, 0.25], ["O", "4c", 0, 0.2663, 0.25], ["O", "8e", 0.2623, 0, 0]], "relaxed_in": "r²SCAN+U (U = 1 eV on V)", "starting_structure": "a measured one from the Crystallography Open Database"}, "ground_state": {"method": "r²SCAN+U", "program": "dft", "energy_above_hull_meV_per_atom": 0, "magnetic_order": "antiferromagnetic", "kind_of_order_is_decided_in_this_method": false}, "notes_on_the_results": {"notes": ["By the unsettled areas, the line of largest area, at 993 cm⁻¹ and of symmetry Ag, has an efficiency of 1211 × 10⁻⁹ per cm and steradian, and 54% of the area of all the lines. Together, they have 2237 × 10⁻⁹ per cm and steradian.", "In the vibration at 993 cm⁻¹, with the largest move of an atom taken as 0.1 Å, the first-order changes of length include 0.00 to +0.13 Å for V–O (1.65 to 1.94 Å long, and changing most at 1.65) and −0.10 to 0.00 Å for Mg–O (1.94 to 2.04 Å long, and changing most at 1.94).", "With a least direct gap of only 1.01 eV in PBEsol, the Raman strengths are rough, and in our test a gap of 1.2 eV gave ZnO the wrong strongest line. They grow fast as a gap narrows, so any error in the gap shows in them, and a laser of 2.33 eV that is near the real gap, or above it, gives other strengths, by resonance.", "A separate calculation of its harmonic spectrum, by frozen waves, found no imaginary mode at its own wavevectors.", "The remaining notes are on the crystal's structure and ground state.", "The crystal's relaxation began in space group Cmc2_1 with 10 atoms in the primitive cell, and ended within 0.03 Å of the higher symmetry of space group Cmcm.", "The magnetic order is undecided, since the lowest states are too close to rank with confidence.", "The gap depends on the order: in r²SCAN+U and on the same k-points, another state, with a net moment of 1.0 μB per formula unit, has a gap that is 0.14 eV narrower."]}, "run_times": {"this_property": ["r²SCAN+U finite-difference Γ-point phonons with their ground state (20 atoms, 60 k-points, spin-polarised): 25 min on 16 vCPUs (AMD EPYC).", "PBEsol single point (20 atoms, 36 k-points, spin-polarised): 15 s on 4 vCPUs (AMD EPYC).", "PBEsol DFPT Raman tensors and χ⁽²⁾ with their ground state (20 atoms, 60 k-points, 96-point k-mesh for the field's response in a reduced basis, spin-polarised): 18 min on 16 vCPUs (AMD EPYC).", "PBEsol single point (20 atoms, 36 k-points, spin-polarised): 35 s on 4 vCPUs (AMD EPYC).", "PBEsol single point (20 atoms, 150 k-points, spin-polarised): 34 s on 16 vCPUs (AMD EPYC).", "PBEsol single point with band energies, 2 runs (20 atoms, 150 k-points, spin-polarised): 39 s (bands at 23 k-points) and 3.1 min (bands at 90 k-points) on 16 vCPUs.", "Together these used 12 vCPU-hours."]}}